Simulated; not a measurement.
{"formula": "YPu2I6", "space_group": "C2/m", "property": "band gap", "method": {"name": "HSE06, without phonons or spin–orbit coupling", "program": "dft", "known_error": "In our tests HSE06 left no gap in two magnets that are measured to have one of about 1 eV or more."}, "notes": ["The calculation keeps the crystal's symmetry, so it could miss a gap that needs orbitals or charges to order, or atoms to pair.", "The remaining notes are on the crystal's structure and ground state.", "A partly filled 5f shell has several states in r²SCAN, and a calculation can end in one that is up to 0.1 eV per atom above the lowest, with another gap and another ranking of the magnetic orders. In our tests, r²SCAN's volumes for metals with moments on plutonium ran from 6% too small to 10% too large.", "The ground state's moments on plutonium are the spins alone, without the orbital moments that spin–orbit coupling brings. The real moments on plutonium, and their order, may be quite different, and in many such metals they vanish.", "DFT can miss strong correlation in the 5f bands of plutonium, so the real states at the Fermi level may be quite different.", "Without a U, r²SCAN+rVV10 can turn an insulating oxide or halide with moments into a metal.", "r²SCAN+rVV10 can give a metal moments that are too large, or that the real one lacks, and can choose the wrong order."], "caution": "The crystal's structure or ground state is in some doubt; see the notes after the results.", "values": {"band_gap_eV": 0.0}, "structure": {"cell": {"a": 16.702, "b": 4.134, "c": 10.455, "beta": 109.19}, "sites": [["Y", "2a", 0, 0, 0], ["Pu", "4i", 0.317, 0, 0.6399], ["I", "4i", 0.0272, 0, 0.3024], ["I", "4i", 0.3227, 0, 0.3407], ["I", "4i", 0.3595, 0, 0.9705]], "relaxed_in": "r²SCAN+rVV10", "starting_structure": "a calculated one from the Alexandria database"}, "ground_state": {"method": "r²SCAN+rVV10", "program": "dft", "energy_above_hull_meV_per_atom": 29, "band_gap_eV": 0.0, "band_gap_with_spin_orbit_eV": 0.0, "magnetic_order": "ferromagnetic", "kind_of_order_is_decided_in_this_method": false}, "notes_on_the_results": {"notes": ["It isn't counted as a half-metal in HSE06: the minority spin has a gap of 3.40 eV, but the Fermi level lies at or beyond its upper edge.", "The remaining notes are on the crystal's structure and ground state.", "The magnetic order is undecided, since the lowest states are too close to rank with confidence."]}, "run_times": {"this_property": ["HSE06 single point with band energies (9 atoms, 60 k-points, bands at 10 k-points, spin-polarised): 52 min on 16 vCPUs (Intel Xeon).", "HSE06 single point with band energies (9 atoms, 60 k-points, bands at 10 k-points, spin-polarised): 15 min on 32 vCPUs (Intel Xeon).", "PBEsol+U single point, 3 runs (9 atoms, 10 k-points, spin-polarised): 14 s to 3.4 min each on 4 vCPUs (Intel Xeon), summing to 4.2 min.", "PBEsol+U search for the lowest filling of the orbitals (9 atoms, 10 k-points, spin-polarised, light settings): 26 s on 4 vCPUs (Intel Xeon).", "Together these used 22 vCPU-hours."]}}